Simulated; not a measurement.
{"formula": "C7H5BrO3", "space_group": "P-1", "property": "spin–orbit splittings at the band edges", "method": {"name": "r²SCAN with spin–orbit coupling", "program": "dft", "known_error": "In our tests on 11 semiconductors with no atom heavier than tellurium, r²SCAN's split-off energies were typically 5% under the measured ones (in Carrier and Wei, arXiv:cond-mat/0403409), while its gaps are usually too narrow, and its spin splittings have had only one test against measurement (Sakano et al., arXiv:1205.3005)."}, "notes": ["The bands, and so the gap, were made self-consistent with spin–orbit coupling, with no atom moved.", "The crystal has an inversion, which with time reversal keeps every level twofold, so no band's spins are split.", "Coordinates of k are in the reciprocal axes of the conventional cell.", "The remaining notes are on the crystal's structure and ground state.", "In a crystal of molecules, the gap in r²SCAN+rVV10 was typically 35 to 45% narrower than by G₀W₀ in our tests."], "structure": {"cell": {"a": 6.879, "b": 6.967, "c": 8.009, "alpha": 82.38, "beta": 74.04, "gamma": 71.19}, "sites": [["C", "2i", 0.0253, 0.3672, 0.2205], ["C", "2i", 0.046, 0.2883, 0.3946], ["C", "2i", 0.0872, 0.1441, 0.7288], ["C", "2i", 0.1082, 0.807, 0.3121], ["C", "2i", 0.1306, 0.7377, 0.477], ["C", "2i", 0.243, 0.2454, 0.436], ["C", "2i", 0.261, 0.1702, 0.6035], ["H", "2i", 0.1035, 0.087, 0.8585], ["H", "2i", 0.1633, 0.5302, 0.927], ["H", "2i", 0.2814, 0.7007, 0.5101], ["H", "2i", 0.3747, 0.3325, 0.2141], ["H", "2i", 0.4126, 0.1356, 0.6343], ["O", "2i", 0.1601, 0.6017, 0.8096], ["O", "2i", 0.1771, 0.4032, 0.1074], ["O", "2i", 0.4156, 0.2743, 0.3229], ["Br", "2i", 0.3472, 0.8336, 0.1332]], "relaxed_in": "r²SCAN+rVV10", "starting_structure": "a measured one from the Crystallography Open Database"}, "values": {"r²SCAN_gap_without_the_coupling_eV": 2.84, "r²SCAN_gap_with_the_coupling_eV": 2.84, "valence_top_at": "zone-boundary point k = (0, 0.5, 0.5)", "conduction_bottom_at": "near k = (0.23, 0.52, −0.04)", "valence_spin_splitting_meV": 0, "valence_spin_splitting_coefficient_α_eV_Å": 0, "conduction_spin_splitting_meV": 0, "conduction_spin_splitting_coefficient_α_eV_Å": 0}, "ground_state": {"method": "r²SCAN+rVV10", "program": "dft", "energy_above_hull_meV_per_atom": 201, "magnetic_order": "none"}, "notes_on_the_results": {"notes": ["Without the coupling, neither edge is a threefold level that lies clear of the other bands, so no split-off energy is given."]}, "run_times": {"this_property": ["r²SCAN single point, 2 runs (32 atoms): 5 s (36 k-points) and 13 s (120 k-points) on 16 vCPUs (AMD EPYC).", "r²SCAN single point with band energies, 3 runs (32 atoms, 36 k-points): from 8 s (bands at 15 k-points) to 12 s (bands at 146 k-points) on 16 vCPUs (AMD EPYC), summing to 29 s.", "r²SCAN+SOC single point with band energies (32 atoms, 36 k-points, with a search for the band edges over many further k-points): 16 s on 16 vCPUs (AMD EPYC).", "Together these used 17 vCPU-minutes."]}}